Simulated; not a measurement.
{"formula": "Sc4Mg3Cu", "space_group": "P4/mmm", "property": "Bader charges", "method": {"name": "r²SCAN, with Bader's analysis of the density", "program": "our DFT code", "known_error": "In our tests on over 100 crystals, our DFT code's and VASP's mean charges of an element differed by 0.01 e in the median, and by about 0.3 e at most, in perchlorates, where our DFT code's match a calculation with all the electrons."}, "notes": ["Sites are numbered by element in the order of the structure's list, and are given only where an element's atoms differ by 0.05 e or more.", "A Bader charge is not an oxidation state: in a salt it's usually smaller, and in an alloy it also counts how the atoms share the space.", "Our own script averages the atoms' charges, and gives any maximum of the density on a bond between two like atoms of a non-metal or metalloid to those atoms.", "Electrons between the atoms, as in an electride, count as an atom's unless the density has a maximum there."], "values": {"mean_charges_e": {"Sc": 0.99, "Mg": -0.57, "Cu": -2.23}, "charges_of_unlike_sites_e": {"Sc1": 0.74, "Sc2": 1.24, "Mg1": -0.72, "Mg2": -0.5}, "mean_basin_volumes_Å3": {"Sc": 17.2, "Mg": 26.0, "Cu": 28.2}}, "structure": {"cell": {"a": 3.255, "c": 16.517}, "sites": [["Sc", "2g", 0, 0, 0.1351], ["Sc", "2g", 0, 0, 0.4056], ["Mg", "1c", 0.5, 0.5, 0], ["Mg", "2h", 0.5, 0.5, 0.2682], ["Cu", "1d", 0.5, 0.5, 0.5]], "relaxed_in": "r²SCAN", "starting_structure": "a calculated one from the Alexandria database"}, "ground_state": {"method": "r²SCAN", "program": "our DFT code", "energy_above_hull_meV_per_atom": 19, "magnetic_order": "none"}, "run_times": {"this_property": ["Our DFT code, r²SCAN single point with Bader charges (8 atoms, 484 k-points): 26 s on 4 vCPUs (AMD EPYC)."]}}